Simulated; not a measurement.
{"formula": "YCuSeS", "space_group": "P3m1", "property": "Bader charges", "method": {"name": "r²SCAN, with Bader's analysis of the density", "program": "our DFT code", "known_error": "In our tests on over 100 crystals, our DFT code's and VASP's mean charges of an element differed by 0.01 e in the median, and by about 0.3 e at most, in perchlorates, where our DFT code's match a calculation with all the electrons."}, "notes": ["A Bader charge is not an oxidation state: in a salt it's usually smaller, and in an alloy it also counts how the atoms share the space.", "Our own script averages the atoms' charges, and gives any maximum of the density on a bond between two like atoms of a non-metal or metalloid to those atoms.", "The remaining notes are on the crystal's structure and ground state.", "r²SCAN puts Cu's and Ag's filled d levels too high, so such a compound's gap is typically 0.6 to 1.1 eV too narrow, and can close."], "structure": {"cell": {"a": 4.033, "c": 6.194}, "sites": [["Y", "1a", 0, 0, 0], ["Cu", "1b", "1/3", "2/3", 0.413], ["Se", "1c", "2/3", "1/3", 0.2867], ["S", "1b", "1/3", "2/3", 0.7812]], "relaxed_in": "r²SCAN", "starting_structure": "a calculated one, made by putting other elements into a structure from the Materials Project or the Crystallography Open Database and relaxing it with the learned potential PET-OMat"}, "values": {"mean_charges_e": {"Y": 1.97, "Cu": 0.44, "Se": -1.13, "S": -1.28}, "mean_basin_volumes_Å3": {"Y": 14.7, "Cu": 14.6, "Se": 28.1, "S": 29.9}}, "ground_state": {"method": "r²SCAN", "program": "our DFT code", "energy_above_hull_meV_per_atom": 3, "magnetic_order": "none"}, "run_times": {"this_property": ["Our DFT code, r²SCAN single point with Bader charges (4 atoms, 450 k-points): 10 s on 4 vCPUs (AMD EPYC)."]}}